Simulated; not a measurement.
{"formula": "BaMnGe", "space_group": "P4/nmm", "property": "phonon-limited electrical resistivity", "method": {"name": "An attempt at harmonic phonons and their coupling to each spin's electrons by linear response in PBEsol, without spin–orbit coupling, and then at the Boltzmann equation with the spins held as they came out, whose result our own script scales to the converged plasma energies", "program": "dft"}, "notes": ["Magnons and disorder of the spins are left out. They add to the resistivity and mix the two spins' currents, the more so the nearer the ordering temperature is, which isn't calculated here.", "These numbers are for spins that are held in order, which can itself make directions differ. If the real crystal orders only below 300 K, or not at all, then at 300 K its current isn't polarised, and any disordered moments may scatter more than the phonons do.", "It's in PBEsol since we don't run r²SCAN's linear response on magnets.", "The remaining notes are on the crystal's structure and ground state.", "r²SCAN can give a metal moments that are too large, or that the real one lacks, and can choose the wrong order.", "r²SCAN's large moments on Mn made several metals' volumes over 5% too large in our tests."], "caution": "Some of these results are doubtful; see the notes after them.", "values": {"resistivity_300K_microohm_cm": null}, "structure": {"origin_choice": 2, "cell": {"a": 4.498, "c": 7.985}, "sites": [["Ba", "2c", 0.25, 0.25, 0.3258], ["Mn", "2a", 0.75, 0.25, 0], ["Ge", "2c", 0.25, 0.25, 0.817]], "relaxed_in": "r²SCAN", "starting_structure": "a measured one from the Crystallography Open Database"}, "ground_state": {"method": "r²SCAN", "program": "dft", "energy_above_hull_meV_per_atom": 0, "magnetic_order": "antiferromagnetic"}, "notes_on_the_results": {"notes": ["No value is given. It is a semimetal or a poor metal, with a plasma energy of 1.19 eV and 0.37 states per eV per atom in PBEsol for both spins together, whose few or slow carriers depend too much on the functional and the mesh.", "The run's numbers follow all the same. They may be far off.", "The DFT code relaxed the crystal again in PBEsol, starting from the ground state's magnetic order, where its volume is 6.7% smaller, its cell's proportions change by 7% and its atoms move by up to 0.13 Å. The moments within its atoms' spheres are 21% below the ground state's. Linear response gave its harmonic phonons and their coupling to each spin's electrons, on a mesh that stands for a supercell 13 Å wide.", "With the spins held as they came out, the Boltzmann equation gives a perfect crystal 191 μΩ cm from phonons at 300 K, as the inverse of its mean conductivity. It is 156 in the plane of a and b, and 351 along c. The mean free path, weighted by the current, is 5.63 nm.", "Carriers, in PBEsol: those of each spin have a plasma energy of 0.84 eV and 0.19 states per eV per atom, with λ = 0.24 and λ_tr = 0.25. λ_tr counts each collision by how much it turns the current.", "The two spins conduct alike along every direction, so the current isn't polarised.", "By Drude's formula, the resistivity is scaled from the plasma energies on the Fermi surface's mesh to the converged ones. On half as many points along each axis of that mesh, it differs by up to 36%. For any spin that carries much of the current, the full mesh's density of states is within 3% of the converged one. The phonons' own mesh wasn't refined. The phonons were calculated directly at none of the wavevectors that would double the magnetic cell, so an instability there could be missed."], "on_the_method": {"known_error": "It leaves out magnons and disorder of the spins, and in our tests it gave 0.24 to 0.79 times the measured resistivities of seven magnets that are ordered at 300 K, and Fe's current a polarisation of 21%, against 77% measured in a film (arXiv:2412.20531). Those runs had passed the checks that this one failed."}}, "run_times": {"this_property": ["PBEsol single point, 2 runs (12 atoms, spin-polarised): 8 s (32 k-points) and 24 s (288 k-points) on 4 vCPUs (AMD EPYC).", "PBEsol relaxation (12 atoms, 144 k-points, spin-polarised, 7 steps): 18 s on 16 vCPUs (AMD EPYC).", "PBEsol DFPT electron–phonon coupling with its ground state and Boltzmann resistivity (12 atoms, 243 k-points, 9-point q-mesh, 4,608-point fine k- and q-mesh, spin-polarised): 40 min on 60 vCPUs (Intel Xeon).", "Together these used 40 vCPU-hours."]}}